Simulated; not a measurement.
{"formula": "MnTiTe4", "space_group": "P2/m", "property": "one free layer's structure and bands, and the energy to peel it off the crystal", "method": {"name": "r²SCAN+rVV10", "program": "dft", "known_error": "Layers with moments or a Hubbard U are all but untested against measurement, and in our tests of r²SCAN+rVV10 on others its exfoliation energies lay within the wide scatter of measurements for three crystals and 35% under the one measurement for a fourth, and of gapless layers only graphene has been compared, whose work function it put 0.3 eV too low."}, "notes": ["The layer's values leave out spin–orbit coupling.", "The free layer keeps the order of spins that it has within the crystal, and no other was tried.", "r²SCAN can give a metal moments that the real one lacks, so the layer's may be false, and so may the bands that it has with them.", "The shortest contact between the crystal's layers is Te–Te.", "The layer was relaxed with about 14 Å of vacuum between its images, keeping its symmetry, and wasn't tested for distortions or unstable vibrations. Its cell is converged to about 0.3% by its stress, with any steps made between relaxations in fixed cells.", "The space group and the ground state are the bulk crystal's, as are the sizes of the errors in the later notes, though their warnings about the method hold for the layer too.", "The remaining notes are on the crystal's structure and ground state.", "r²SCAN+rVV10 can give a metal moments that are too large, or that the real one lacks, and can choose the wrong order."], "caution": "Some of these results are doubtful; see the notes after them.", "values": {"exfoliation_energy_meV_per_Å2": 20.5, "exfoliation_energy_meV_per_atom": 85, "exfoliation_energy_from_a_better_stacking_meV_per_Å2": 21.8, "layer_band_gap_eV": 0.0, "layer_states_at_fermi_level_per_eV_per_atom": 0.43, "layer_work_function_eV": 5.04, "layer_magnetic_order": "ferromagnetic", "layer_net_moment_μB_per_formula_unit": 3.32, "layer_thickness_between_outermost_nuclei_Å": 3.37, "layer_strain_when_freed_percent": {"least": -0.7, "greatest": -0.5}, "layer_spacing_in_the_crystal_Å": 6.68, "shortest_contact_between_layers_Å": 3.98}, "structure": {"free_layer": {"layer_group_in_its_standard_setting": "p2/m11", "cell": {"a": 3.77, "b": 6.513, "gamma": 90.0}, "columns": ["element", "x", "y", "height_Å", "moment_within_its_sphere_μB"], "atoms": [["Mn", 0.0, 0.0, 0.0, 3.62], ["Ti", 0.5, 0.5, 0.0, 0.17], ["Te", 0.0, 0.3295, -1.687, -0.08], ["Te", 0.5, 0.8366, -1.652, -0.12], ["Te", 0.5, 0.1634, 1.652, -0.12], ["Te", 0.0, 0.6705, 1.687, -0.08]], "relaxed_in": "r²SCAN+rVV10"}, "bulk_crystal": {"cell": {"a": 6.547, "b": 3.799, "c": 7.017, "beta": 107.89}, "sites": [["Mn", "1a", 0, 0, 0], ["Ti", "1e", 0.5, 0.5, 0], ["Te", "2m", 0.2482, 0, 0.7499], ["Te", "2n", 0.2445, 0.5, 0.246]], "relaxed_in": "r²SCAN+rVV10", "starting_structure": "a calculated one from the Alexandria database"}}, "ground_state": {"method": "r²SCAN+rVV10", "program": "dft", "energy_above_hull_meV_per_atom": 32, "magnetic_order": "ferromagnetic"}, "notes_on_the_results": {"notes": ["By an estimate from runs of rigid layers, the crystal would gain 1.3 meV/Å² by sliding its layers to another stacking.", "The remaining notes are on the crystal's structure and ground state.", "Another structure of this formula, one built by analogy with a form of TiTaTe₄, in space group P-3m1, lies 19 meV per atom below the crystal."]}, "run_times": {"this_property": ["r²SCAN+rVV10 single point, 11 runs (6 atoms, spin-polarised): from 13 s (135 k-points, cell with vacuum) to 81 s (1,350 k-points) on 16 vCPUs (Intel Xeon), summing to 8.1 min.", "r²SCAN+rVV10 relaxation in a fixed cell, 4 runs (6 atoms, 135 k-points, spin-polarised, cell with vacuum, 4 steps): 19 to 25 s each on 16 vCPUs (Intel Xeon), summing to 88 s.", "r²SCAN+rVV10 single point with band energies (6 atoms, 135 k-points, bands at 162 k-points, spin-polarised, cell with vacuum): 22 s on 16 vCPUs (Intel Xeon).", "Together these used 2.7 vCPU-hours."]}}